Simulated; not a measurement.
{"property": "binding of a point defect to a dislocation", "host": "GaP", "host_structure": "zinc-blende", "dislocation": "90° Shockley partial", "burgers_vector": "1/6⟨112⟩, 2.23 Å long", "line": "⟨110⟩", "glide_plane": "{111}", "core": "Ga core", "form": "glide set, with the double-period reconstruction", "defect": "In in place of Ga", "series": ["Substitutes for Ga, and its vacancy, at the 90° Shockley partial (Ga core; double period) in GaP, by defect", "In in place of Ga at the dislocations of GaP, by dislocation"], "definition": "The defect's energy in the perfect crystal less that at its best place found at the core, each over the same cell without it, so that a positive value means attraction. The defect is defined by the atoms added and removed, and may take any shape. The main value has the Fermi level at the middle of each method's own gap, and on each side the charge that HSE06 makes stable there, among those found. The cores' own bands keep their filling.", "cell": "A periodic cell of 576 atoms, 15.4 Å long along the line, has two straight dislocations of opposite sign, joined by a ribbon of intrinsic stacking fault. Each lies 19 Å from the nearest other, and the cell was strained to cancel its mean stress, except along the line. The two cores are chemically unlike, and can carry opposite charges, which shifts each one's electrostatic potential. One dislocation takes the defect.", "method": "Plane-wave PAW DFT in our DFT code, at 0 K, with no vibrations or spin–orbit coupling. Every run has a cutoff of 330 eV (the middle of its fade, and below the program's default for many elements) and Gaussian smearing of 0.01 eV. r²SCAN relaxed the structures, at its own lattice. The values in HSE06 and a dielectric-dependent r²SCAN hybrid (10.7% exact exchange, which is 1/ε∞ in r²SCAN) are single points on those. Each supercell's energy follows our DFT code's search for lower electronic states, magnetic ones included. The reference is a perfect supercell of 576 atoms with the same length along the line. Forces are under 0.02 eV/Å, at the k-point (¼, ¼, ¼). Charged cells have Kumagai and Oba's correction, with r²SCAN's static permittivity (a mean of 11.4), and the two cells are aligned by the potential at the atoms farthest from the cores. A charge counts only where our own test finds its carriers bound to the defect, and not spread through the cell or along a core. A carrier that only a hybrid's own relaxation would trap is missed.", "search": "At the core the learned potential PET-MAD made 64 relaxations, from unlike sites and from random leaps. At each charge of the main search another learned potential relaxed 44 starts. DFT relaxed 24 structures: the lowest of those and some sites picked for their strain or bonding, and at other charges its own lowest and some with a bond opened. The perfect crystal was searched likewise, with 3 in DFT.", "known_errors": "This kind of calculation missed its small check against measurements. In Si, r²SCAN binds neutral O 44% and neutral B 90% more strongly than measured, and neutral Au 53% more weakly, though measurements average over sites. A weaker check of sites, mostly against images of nitride alloys, passed with 9 of 10: in eight cases in GaN, AlN and diamond (four from one experiment) r²SCAN puts the solute on the observed side of the core, as its size alone would, and in GaN it picks the dislocation that gathers more Al, but not the one that gathers more Mg. Binding energies in other hosts, and the charge levels, are unchecked. In 15 repeats, a cell with 1.8 times the atoms changed r²SCAN's binding by 0.025 eV (3%) on average, and by up to 0.08 eV (20%) for a charged dopant in GaAs. In 5, a longer line changed it by 0.016 eV (1%) on average. In 29 random cases, two searches from different seeds, one twice as wide and neither with exchanges of atoms, gave main values within 0.05 eV in 25. For a vacancy and an interstitial in SiC they differed by 0.6 and 0.7 eV (19 and 66%). In 6 cases the energy at some charge differed by over 0.1 eV, so the other charges and the levels are less sure. On 67 bindings in 14 semiconductors, r²SCAN in VASP differed by 0.024 eV (2%) on average, and at most by 0.18 eV (43%), for Cu in InP. That leaves out five in which VASP ended in another spin state, and those in which it gave no value. In 58 tests of r²SCAN, PBEsol and RPBE on small cells, these settings gave forces within 0.5% of those at 600 eV with the default cores.", "charge": {"at_the_core": 0, "in_the_perfect_crystal": 0}, "binding_energy_eV": {"r²SCAN": 0.32, "HSE06": 0.3, "dielectric-dependent r²SCAN hybrid": 0.32}, "by_charge": {"+3": {"r²SCAN at the core": "4 P at 2.53–2.56 Å, 1.0 μB, but not stable while the clean core is neutral, so the core itself may hold these carriers", "r²SCAN in the perfect crystal": "not calculated"}, "+2": {"r²SCAN at the core": "4 P at 2.54–2.57 Å, 0.0 μB, but not stable while the clean core is neutral, so the core itself may hold these carriers", "r²SCAN in the perfect crystal": "leaves holes in a band"}, "+1": {"r²SCAN at the core": "4 P at 2.53–2.57 Å, 1.0 μB, but not stable while the clean core is neutral, so the core itself may hold these carriers", "r²SCAN in the perfect crystal": "not calculated"}, "0": {"r²SCAN at the core": "4 P at 2.53–2.57 Å, 0.0 μB", "r²SCAN in the perfect crystal": "4 P at 2.50 Å, 0.0 μB", "binding_eV": {"r²SCAN": 0.32, "HSE06": 0.3}}, "−2": {"r²SCAN at the core": "changes the other dislocation's bonds, probably by passing carriers to it", "r²SCAN in the perfect crystal": "leaves electrons in a band"}}, "charge_levels": {"about": "Transitions between the charges that count, in eV above the perfect crystal's valence edge, so with no shallow, hydrogen-like ones. HSE06 has only the charges that r²SCAN makes stable in or near its gap, at the core or in the crystal. The core's are given only within the window in which the clean core stays neutral, as judged by the clean array's bands and by opening a bond to trap two carriers.", "r²SCAN": {"crystal's_gap": 1.85, "in_the_perfect_crystal": "none found", "window": [0.45, 1.27], "at_the_core": "none found", "binding_eV_with_the_Fermi_level_at_the_window's_ends": [0.34, 0.32]}, "HSE06": {"crystal's_gap": 2.23, "in_the_perfect_crystal": "none found", "window": [0.75, 1.72], "at_the_core": "none found", "binding_eV_with_the_Fermi_level_at_the_window's_ends": [0.31, 0.3]}}, "by_place": {"about": "r²SCAN's binding at each unlike place that it relaxed, with the charge 0 there and in the perfect crystal.", "columns": ["x from the core's middle (Å)", "y", "the clean site's volume (% over the crystal's)", "nearest atoms", "binding (eV)"], "rows": [[-0.2, -2.5, 7.1, "4 P at 2.53–2.57 Å", 0.32], [0.0, -2.5, 5.9, "4 P at 2.52–2.61 Å", 0.26], [-3.6, -2.5, 3.5, "4 P at 2.52–2.55 Å", 0.24], [-0.7, 0.7, 1.6, "3 P + 1 Ga at 2.48–2.58 Å", 0.02], [8.8, -8.9, 0.0, "4 P at 2.50–2.51 Å", 0.0, "between the dislocations"], [2.0, 3.8, -5.1, "4 P at 2.48–2.50 Å", -0.21]]}, "structures_in_r²SCAN": {"about": "Of the main states. Atoms are given in Å from the guest, with z along the line, and at the core y normal to {111}. The crystal's nearest neighbours are 2.36 Å apart. A Löwdin charge depends on its basis, and suits only a comparison of the two places.", "clean_core": {"period_ang": 7.71, "in_7.71_ang_of_line": {"rings_of_3_4_5_or_7_atoms": {"5": 4, "7": 8}, "atoms_without_their_four_usual_neighbours": {"Ga bonded to 1 Ga and 3 P": 4}}, "shortest_and_longest_bonds_ang": {"Ga–P": [2.31, 2.51], "Ga–Ga": [2.46, 2.46]}, "least_and_greatest_bond_angle_deg": [93, 137]}, "at_the_core": {"ang_from_the_core's_middle": 2.5, "side": "away from the extra half-plane (stretched)", "clean_site's_Voronoi_volume_percent_over_the_crystal's": 7.1, "clean_site's_neighbours": {"P": 4}, "nearest_atoms": "4 P at 2.53–2.57 Å", "ang_off_its_site": 0.03, "host_atoms_that_moved_over_0.3_bonds": 0, "Lowdin_charge_e": 0.34, "moment_added_to_the_cell_muB": 0.0, "atoms": ["In 0.00 0.00 0.00", "P -0.68 2.42 -0.27", "P -2.38 -0.88 0.10", "P 1.42 -0.81 -1.95", "P 1.44 -0.82 1.97", "Ga 0.73 3.28 1.37", "Ga 0.34 0.02 3.87", "Ga -2.18 -3.23 0.09", "Ga 0.34 0.02 -3.89", "Ga 1.30 -3.18 -1.87", "Ga -3.45 -0.03 -1.86", "Ga 1.31 -3.19 1.97", "Ga -3.41 -0.02 2.07", "Ga 3.71 -0.02 -1.83", "Ga -0.49 3.28 -2.49", "Ga -2.88 3.09 0.12"]}, "in_the_perfect_crystal": {"nearest_atoms": "4 P at 2.50 Å", "ang_off_its_site": 0.0, "host_atoms_that_moved_over_0.3_bonds": 0, "Lowdin_charge_e": 0.32, "moment_added_to_the_cell_muB": 0.0, "relaxation_volume_from_the_cell's_pressure_ang3": 10.0, "atoms": ["In 0.00 0.00 0.00", "P 1.18 -0.84 -2.04", "P 1.18 -0.84 2.04", "P 0.00 2.50 0.00", "P -2.36 -0.84 0.00", "Ga 0.00 0.00 -3.89", "Ga 0.00 0.00 3.89", "Ga 2.25 3.18 0.00", "Ga -1.12 3.18 1.95", "Ga -3.38 0.00 1.95", "Ga -3.38 0.00 -1.95", "Ga -2.25 -3.18 0.00", "Ga -1.12 3.18 -1.95", "Ga 3.37 0.00 -1.95", "Ga 3.37 0.00 1.95", "Ga 1.13 -3.18 -1.95", "Ga 1.13 -3.18 1.95"]}}, "run_times": ["r²SCAN relaxation of the host alone in the dipole's cell, with a search for lower electronic states, in our DFT code (576 atoms): 44 s on one H200.", "a search of a defect's sites and shapes, with the learned potential PET-MAD, 2 runs (576 atoms): 174 to 252 s each on 16 vCPUs (Intel Xeon).", "r²SCAN relaxation of the defect in the dipole's cell, with a search for lower electronic states, in our DFT code, 24 runs (576 atoms): 42 to 145 s each on one H100.", "relaxations with a learned potential, and not DFT, 8 runs (576 atoms): 4 to 10 s each on one shared H100.", "r²SCAN relaxation of the host after the guest has left, in the dipole's cell, with a search for lower electronic states, in our DFT code, 2 runs (576 atoms): 57 to 66 s each on one H100.", "HSE06 single point of the defect in the dipole's cell, with a search for lower electronic states, in our DFT code, 3 runs (576 atoms): 88 to 94 s each on one H100.", "HSE06 single point of the host alone in the dipole's cell, with a search for lower electronic states, in our DFT code (576 atoms): 79 s on one H200.", "r²SCAN relaxation of carriers that the clean core traps, in the dipole's cell, with a search for lower electronic states, in our DFT code, 2 runs (576 atoms): 54 to 75 s each on one H200.", "HSE06 single point of carriers that the clean core traps, in the dipole's cell, with a search for lower electronic states, in our DFT code (576 atoms): 81 s on one H200.", "dielectric-dependent r²SCAN hybrid single point of the defect in the dipole's cell, with a search for lower electronic states, in our DFT code (576 atoms): 121 s on one H100.", "dielectric-dependent r²SCAN hybrid single point of the host alone in the dipole's cell, with a search for lower electronic states, in our DFT code (576 atoms): 105 s on one H200.", "r²SCAN relaxation of the host alone in the perfect supercell, with a search for lower electronic states, in our DFT code (576 atoms): 35 s on one H200.", "r²SCAN relaxation of the defect in the perfect supercell, with a search for lower electronic states, in our DFT code, 3 runs (576 atoms): 41 to 51 s each on one H100.", "HSE06 single point of the defect in the perfect supercell, with a search for lower electronic states, in our DFT code (576 atoms): 90 s on one H100.", "HSE06 single point of the host alone in the perfect supercell, with a search for lower electronic states, in our DFT code (576 atoms): 79 s on one H200.", "dielectric-dependent r²SCAN hybrid single point of the defect in the perfect supercell, with a search for lower electronic states, in our DFT code (576 atoms): 122 s on one H100.", "dielectric-dependent r²SCAN hybrid single point of the host alone in the perfect supercell, with a search for lower electronic states, in our DFT code (576 atoms): 112 s on one H200."]}